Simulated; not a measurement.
{"material": "amorphous Ge₂Sb₂Te₅", "nominal_atomic_percent": {"Ge": 22.22, "Sb": 22.22, "Te": 55.56}, "how_its_cells_were_made": "A learned potential (a NEP) cooled 6 melts of about 99 atoms (starting temperature 1200 K) at 0.7 to 2.1 K/ps, under 0.3 GPa, and another, PET-MAD, annealed them. VASP, in r²SCAN+rVV10 without spin, then relaxed each glass's atoms and volume at 0 K. The melts were cooled under a load, which was chosen to bring six trial glasses near their measured densities. So fast a quench leaves more disorder than a real glass has, and the composition may really crystallise or unmix.", "remarks": ["Some of these results are doubtful; see the notes after them."], "cell": "Number 3 of 5. One cell's values scatter about the glass's.", "atoms_in_the_cell": {"Ge": 22, "Sb": 22, "Te": 55}, "structure": {"method": "A learned potential's quench, last relaxed in r²SCAN+rVV10 by our DFT code.", "cubic_cell_side_angstrom": 14.828, "positions_angstrom": {"Ge": [[1.56, 7.52, 11.47], [4.66, 0.78, 5.38], [1.43, 0.8, 7.43], [9.54, 14.57, 9.53], [2.21, 13.09, 4.15], [10.85, 4.33, 10.84], [9.48, 3.01, 7.17], [13.63, 14.06, 2.28], [10.69, 5.27, 6.72], [10.93, 8.02, 4.25], [7.27, 5.5, 4.82], [3.87, 9.12, 1.45], [8.67, 1.42, 3.21], [3.34, 9.25, 3.97], [9.24, 8.81, 7.65], [6.3, 12.53, 12.88], [8.36, 4.75, 1.18], [6.71, 1.57, 0.13], [0.66, 9.91, 11.6], [4.99, 5.43, 0.26], [3.59, 14.82, 12.24], [5.52, 14.57, 1.37]], "Sb": [[11.55, 3.43, 13.32], [14.55, 10.22, 2.45], [7.32, 10.02, 12.73], [13.2, 6.81, 9.47], [9.85, 12.26, 0.33], [14.52, 3.19, 12.04], [4.86, 8.9, 9.69], [11.99, 3.1, 2.57], [3.11, 6.09, 7.43], [14.6, 6.69, 5.34], [5.86, 11.29, 6.55], [1.0, 2.86, 3.95], [0.48, 5.53, 0.89], [7.2, 0.94, 10.78], [0.95, 11.98, 8.39], [3.42, 5.5, 12.0], [8.71, 8.27, 1.51], [9.17, 7.39, 13.61], [3.01, 1.34, 9.8], [11.99, 9.35, 12.78], [9.66, 12.78, 6.22], [13.05, 13.58, 12.09]], "Te": [[10.46, 12.12, 8.9], [11.16, 0.75, 3.91], [1.1, 12.66, 1.57], [8.24, 10.13, 5.43], [10.7, 0.7, 7.35], [11.35, 5.89, 14.74], [1.88, 3.93, 10.04], [7.54, 13.83, 2.96], [4.68, 7.99, 5.93], [12.08, 14.12, 14.76], [7.5, 9.97, 9.49], [1.43, 7.93, 8.75], [13.21, 7.26, 2.94], [11.21, 0.79, 11.33], [1.03, 10.02, 4.98], [13.27, 12.78, 6.13], [2.43, 11.63, 10.82], [7.16, 13.78, 6.94], [0.42, 0.48, 12.78], [5.7, 7.24, 2.08], [1.87, 3.74, 13.93], [13.43, 9.95, 9.96], [7.19, 10.53, 0.76], [4.68, 8.8, 12.55], [5.98, 3.57, 1.99], [8.6, 3.46, 9.73], [4.36, 12.7, 14.66], [14.1, 6.47, 12.23], [9.93, 5.38, 4.06], [12.78, 3.8, 9.16], [5.45, 13.38, 10.54], [12.42, 8.06, 6.61], [3.1, 2.82, 6.11], [11.31, 9.62, 0.86], [8.16, 14.21, 13.54], [14.82, 0.02, 4.94], [5.14, 2.22, 12.87], [1.8, 7.91, 0.14], [2.24, 5.28, 3.06], [4.81, 11.5, 3.88], [3.21, 13.57, 7.12], [13.7, 3.95, 5.56], [7.36, 2.71, 5.5], [10.17, 11.55, 12.37], [3.43, 0.53, 2.89], [9.65, 2.33, 0.72], [10.49, 6.92, 10.44], [8.16, 6.35, 7.33], [14.29, 1.98, 1.39], [14.25, 10.81, 13.74], [5.13, 6.03, 9.44], [5.5, 2.1, 8.71], [12.33, 11.62, 3.66], [14.23, 14.19, 8.97], [7.34, 5.25, 13.44]]}}, "density": {"method": "The volume that VASP's r²SCAN+rVV10 gave after the learned potential's quench.", "known_error": "It was about 4% under the measured density in 32 chalcogenide glasses and films.", "g_per_cm3": 5.75}, "thermal_conductivity": {"method": "Calculated by the harmonic theory of Allen and Feldman, in r²SCAN+rVV10 without spin, by our plane-wave PAW DFT code. That relaxed the cell's atoms again at its volume, to 0.003 eV/Å, and found its force constants by perturbation theory, at 300 eV and Γ. They were interpolated to 4×4×4 wavevectors. The long-ranged forces of the Born charges are left out in this cell, where the filled and empty levels at that k-point, which may be a defect's, lie within 0.5 eV, and the levels there are smeared by 0.05 eV. A mode's diffusivity sums its couplings to the others by the heat flux, and we gave that sum's delta function a Gaussian's standard deviation of 0.29 meV, which is four spacings of the lower half of the modes. The modes have Bose–Einstein statistics, and the structure is frozen at every temperature. Anharmonicity, the long free paths of sound waves, any electrons' heat and a film's interfaces are left out.", "known_error": "It usually reads low, and it failed its check on changes. For about 35 chalcogenide glasses and films at room temperature, it gave a median of about 0.75 of the measured value, and 0.6 to 1.15 for eight in ten. Most bulk selenides read about 0.7, as did Ge₂Sb₂Te₅, the best-measured film, while one laboratory's films and two Te-rich glasses mostly read high. It followed the changes among bulk Ge–Ga–Se glasses, but among like tellurides it did worse than assuming none. Other temperatures are unchecked, and many such glasses soften or crystallise below 600 K.", "cautions": ["Some of these results are doubtful; see the notes after them."], "at_300_k_w_per_m_k": 0.164, "along_x_y_and_z_at_300_k_w_per_m_k": [0.155, 0.156, 0.181], "by_temperature_w_per_m_k": {"100 K": 0.153, "150 K": 0.16, "200 K": 0.162, "250 K": 0.163, "300 K": 0.164, "400 K": 0.165, "500 K": 0.165, "600 K": 0.165}, "notes_on_the_results": {"cautions": ["In this cell, some interpolated modes away from Γ are imaginary, and are left out."]}}, "notes_on_the_results": {"remarks": ["4 of the 6 melts showed Bragg peaks at first, and ended amorphous only when cooled again, faster.", "1 of the 6 melts ended with crystallites or stacked layers, and is left out."]}, "run_times": ["r²SCAN+rVV10 relaxation, perturbation theory and Allen–Feldman sums in our DFT code (99 atoms): 1,219 s on 16 vCPUs (AMD EPYC)."]}